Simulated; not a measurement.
{"formula": "Mg5InGa2", "space_group": "Imm2", "property": "plasma frequency and Fermi velocity", "method": {"name": "r²SCAN", "program": "The DFT code and BoltzTraP2 26.3.1", "known_error": "In our tests on 28 metals, its plasma frequencies missed the measured ones by 13% in the median and were mostly too high, most of all in the magnets Fe and FeSn, at 1.7 and 2.6 times the measured."}, "notes": ["BoltzTraP2 interpolated the bands from 1530 irreducible k-points. The sums over the Fermi surface are at 300 K, without spin–orbit coupling. The plasma frequency is Drude's, unscreened. All electrons are taken to have one mean free path λ, which isn't calculated. Correlations that make electrons heavier are left out."], "structure": {"cell": {"a": 6.166, "b": 8.216, "c": 6.482}, "sites": [["Mg", "2a", 0, 0, 0], ["Mg", "8e", 0.2449, 0.2739, 0.2249], ["In", "2a", 0, 0, 0.4553], ["Ga", "2b", 0, 0.5, 0.5104], ["Ga", "2b", 0, 0.5, 0.9314]], "relaxed_in": "r²SCAN", "starting_structure": "a calculated one from the Alexandria database"}, "values": {"plasma_frequency_eV": 7.04, "rms_fermi_velocity_1e5_m_per_s": 10.7, "resistivity_times_mean_free_path_1e-16_ohm_m2": 10.9, "lowest_plasma_frequency_eV": 5.58, "highest_plasma_frequency_eV": 7.95, "resistivity_times_mean_free_path_along_best_axis_1e-16_ohm_m2": 8.89, "resistivity_times_mean_free_path_along_worst_axis_1e-16_ohm_m2": 15.9}, "ground_state": {"method": "r²SCAN", "program": "dft", "energy_above_hull_meV_per_atom": 66, "magnetic_order": "none"}, "notes_on_the_results": {"notes": ["The plasma frequency is 7.95 eV along b, 7.38 along a and 5.58 along c, with a root mean square of 7.04. On their own k-mesh, these sums have 0.34 states per eV and atom at the Fermi level.", "The resistivity times λ is 8.89 × 10⁻¹⁶ Ω m² along b, 10.1 along a and 15.9 along c, with a harmonic mean of 10.9."]}, "run_times": {"this_property": ["r²SCAN single point with band energies (8 atoms, 288 k-points, bands at 95 k-points): 23 s on 4 vCPUs (AMD EPYC).", "r²SCAN single point with band energies, 6 runs (8 atoms, 288 k-points): from 12 s (bands at 216 k-points) to 36 s (bands at 1,530 k-points) on 16 vCPUs (AMD EPYC), summing to 2.0 min.", "BoltzTraP2, band interpolation and Boltzmann transport, 4 runs (8 atoms, 7 bands): from 16 s (95 irreducible k-points) to 23 s (1,530 irreducible k-points) on 4 vCPUs (AMD EPYC), summing to 73 s.", "Together these used 39 vCPU-minutes."]}}